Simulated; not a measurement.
{"formula": "Sr2GaNbO6", "space_group": "I4/m", "property": "point defect", "of": {"defect": "Si on Ga's site"}, "method": {"name": "r²SCAN supercell at one k-point, searched from several starting structures in PBEsol, corrected for its size, and set against HSE06's band edges", "program": "VASP 6.6.1, with our DFT code for the band edges and the permittivity, and pydefect 0.10.1 for the correction", "known_error": "Twenty donors' levels were 0.15 eV from measured ones on average, but the seven deeper than 0.1 eV were 0.4 off and the worst 1.4; formation energies were 0.5 eV off for Schottky and Frenkel pairs, nearly all in halides, and a like calculation of neutral oxygen vacancies was 0.8 eV off."}, "notes": ["Charges from +1 to −1 were calculated, in a supercell of 60 atoms whose images lie 9.6 Å apart. There, at one mean-value k-point, away from Γ, VASP relaxed ten defect structures with PBEsol, and then, with r²SCAN, the best at each charge that the defect held. A relaxation stops, often at its first step in the second functional, once it is predicted to gain under 4 meV more in the first or 8 meV in the second, and that gain is counted. One that runs out of steps may have up to 50 meV left. The size correction (after Kumagai and Oba) uses a static permittivity of 28 to 31 by axis.", "Only the nearest neighbours are listed, so longer bonds may be left out. In such a compound of Nb, HSE06's gap may be too wide as well as too narrow, and the levels' depths err with it. The edges' error also passes into the formation energies of charged states, and of those with a shallow or localised carrier.", "The remaining notes are on the crystal's structure and ground state.", "In a wide-gap oxide of Ti, V, Nb, Ta, Mo or W, the gap in r²SCAN is typically 0 to 15% below the measured edge of absorption, by our tests."], "caution": "Some of these results are doubtful; see the notes after them.", "structure": {"cell": {"a": 5.562, "c": 7.929}, "sites": [["Sr", "4d", 0, 0.5, 0.25], ["Ga", "2a", 0, 0, 0], ["Nb", "2b", 0, 0, 0.5], ["O", "4e", 0, 0, 0.2501], ["O", "8h", 0.2218, 0.2779, 0]], "relaxed_in": "r²SCAN", "starting_structure": "a calculated one from the Materials Cloud three-dimensional crystals database, as copied in the data set Massive Atomic Diversity"}, "values": {"host_band_gap_eV": 4.96, "stable_charges": [1, 0], "further_charges_may_be_stable": true, "transition_levels": [{"charges": "+1/0", "above_valence_band_eV": 4.21, "below_conduction_band_eV": 0.75, "kind": "electron localised at the defect"}], "formation_energy_with_fermi_level_at_valence_band_top_eV": {"+1": -2.54, "0": 1.67}, "formation_energy_with_fermi_level_in_mid_gap_eV": -0.06, "growth_for_these_energies": {"favours_the_defect": "most", "chemical_potentials_from_elements_at_0_K_eV": {"Si": -2.4, "Ga": 0.0}, "in_equilibrium_with": ["elemental Ga", "solid Sr₅Nb₄O₁₅ from the Materials Project", "solid SrSiO₃ from the Materials Project"]}, "unpaired_electrons": {"+1": 0, "0": 1}, "capture_of_a_carrier": {"charge_before": 0, "captures": "hole", "zero_phonon_line_eV": 4.21, "relaxation_energy_eV": 0.86, "mean_phonon_energy_meV": 80, "huang_rhys_factor": 10.7, "classical_barrier_to_nonradiative_capture_eV": 3.28, "emission_peak_if_radiative_eV": 3.35, "emission_width_at_300_K_eV": 0.64}}, "ground_state": {"method": "r²SCAN", "program": "our DFT code", "energy_above_hull_meV_per_atom": 0, "magnetic_order": "none"}, "notes_on_the_results": {"notes": ["Aligned by the mean electrostatic potential, HSE06's valence-band top lies 0.75 eV below r²SCAN's, and its conduction-band bottom 0.35 eV above r²SCAN's, whose gap is 3.86 eV with the supercell's settings. Unless it is said below, a deep level stays put while those edges move, so its depth changes by that edge's shift.", "At the level (+1/0) the electron is localised on a single Nb (one with 6 O neighbours). Its energy is taken from the orbital that it fills, in the distorted cell with that orbital empty, since r²SCAN would spread it out, and moves with the conduction-band bottom from r²SCAN to HSE06. It isn't known whether the defect can turn negative, since no starting structure put a second electron into the first one's distortion.", "At a charge of +1, it has 6 O at 1.82 to 1.84 Å, where Ga had 6 O at 1.98 Å. At a charge of 0 the defect has the localised electron. 76% of its orbital is on one Nb. The Nb's 6 bonds to O, of 1.98 to 2.09 Å, lengthen by between 0.00 and 0.07 Å.", "At a charge of 0 the defect can capture a hole from the valence-band top, which frees 4.21 eV. The atoms then move, by 1.9 amu^½ Å in mass-weighted distance, and give 0.86 eV to phonons, so the emission peaks at 3.35 eV. Of that relaxation, 0.34 eV is the correction for the cell's size, mostly for the ions' polarisation beyond it. The motion and its forces are only those within the cell. By the forces that set off that motion, the phonons' mean energy is 80 meV, and so the Huang–Rhys factor is 11. That makes the band 0.61 eV wide at half its height in the cold, and 0.64 eV at 300 K. The two states' parabolas cross 3.3 eV up, which is the classical barrier to capture without light. Any error in HSE06's gap passes into these energies. Stiff modes rule the phonons' mean energy, so the Huang–Rhys factor is a lower bound. The hole is taken from its band's edge, though by this method it first traps itself in this crystal, by 0.39 eV, which would lower the zero-phonon line by as much. In our tests in GaN, this method's emission peaks were 0.15 to 0.9 eV too low.", "At a charge of −1 the extra electrons spread widely from each of the search's usual starting structures that settled in PBEsol, whose conduction band lies too low. A DX centre isn't ruled out.", "By this method an electron also traps itself in the perfect crystal, by 0.55 eV, so no more than the rest of its depth binds it to the defect.", "O₂ is taken as no richer than at 1000 K and 1 bar, and all else is at 0 K. With the Fermi level less than 2.54 eV above the valence-band top its energy is below zero, so it would form until it had pushed the Fermi level back."]}, "run_times": {"this_property": ["Our DFT code, r²SCAN single point (10 atoms, 4×4×4 k-mesh): 7 s on 4 vCPUs (AMD EPYC).", "Our DFT code, HSE06 single point with band energies (10 atoms, 4×4×4 k-mesh, bands at 4 k-points): 27 s on 16 vCPUs (AMD EPYC).", "Our DFT code, r²SCAN single point with band energies (10 atoms, 6×6×6 k-mesh, bands at 4 k-points): 10 s on 4 vCPUs (AMD EPYC).", "Our DFT code, r²SCAN DFPT Γ-point phonons, permittivity and Born charges with their ground state (10 atoms, 4×4×4 k-mesh, further k-points of its own for the field's response): 14 s on 16 vCPUs (AMD EPYC).", "pydefect, finite-size charge corrections, 17 runs: 2 to 3 s each on 4 vCPUs (AMD EPYC), summing to 35 s.", "Its runs, timed or not, include those on the perfect crystal, and any on an element, but not those behind its hull of competing phases."]}}